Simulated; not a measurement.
{"formula": "Na3Sm3HfS8", "space_group": "R-3m", "property": "refractive index and optical absorption", "method": {"name": "r²SCAN by independent particles, moved to HSE06's gap, without excitons, local fields, phonons or spin–orbit coupling", "program": "our DFT code", "known_error": "We have no test with 4f electrons held in the core, and in our tests on 54 other crystals with direct gaps over 1.2 eV, it missed the refractive index measured below the gap by 3% on average."}, "notes": ["The 4f electrons of Sm are held in the core, so every transition from or to them is missing, and the real crystal can absorb light below these onsets.", "The onsets share the error of HSE06's gap. In our tests on six semiconductors with 4f electrons in the core, HSE06's gap was narrower than the measured one, mostly an edge of absorption, by 0.35 eV on average and by up to 0.6.", "The remaining notes are on the crystal's structure and ground state.", "Sm is calculated as trivalent, with its 4f electrons held in the core, so their moment and levels are left out. Its PAW file is pslibrary's, regenerated with an added f projector that was set by agreement with VASP.", "Sm's empty 4f level may really lie below the conduction band, and narrow the gap.", "The gap in r²SCAN is usually too narrow, unless a real 4f level lies inside it.", "The ground state's values with spin–orbit coupling are our DFT code's without it, plus the changes that VASP finds in r²SCAN, since our DFT code can't add it with our PAW files that hold 4f electrons in the core."], "values": {"refractive_index_at_long_wavelengths": 2.28, "electronic_permittivity": 5.19, "refractive_index_at_589_nm": 2.41, "refractive_index_at_589_nm_by_polarisation": {"across c": 2.49, "along c": 2.26}, "birefringence_at_long_wavelengths": 0.176, "birefringence_at_589_nm": 0.225, "abbe_number": 12, "onset_of_direct_absorption_at_1_per_μm_eV": 3.48, "onset_above_band_gap_eV": 0.7, "onset_of_direct_absorption_at_10_per_μm_eV": 3.64, "direct_absorption_at_589_nm_per_μm": 0, "efficiency_of_an_ideal_solar_cell_0.5_μm_thick_by_direct_absorption_percent": 2.6}, "structure": {"cell": {"a": 7.985, "c": 19.98}, "sites": [["Na", "9d", 0.5, 0, 0.5], ["Sm", "9e", 0.5, 0, 0], ["Hf", "3a", 0, 0, 0], ["S", "6c", 0, 0, 0.2554], ["S", "18h", 0.1541, 0.8459, 0.073]], "relaxed_in": "r²SCAN", "starting_structure": "a calculated one from the Alexandria database"}, "ground_state": {"method": "r²SCAN", "program": "our DFT code", "energy_above_hull_meV_per_atom": 9, "magnetic_order_without_4f_moments": "none"}, "notes_on_the_results": {"notes": ["Every transition is moved up by 0.54 eV, which makes the least direct gap 2.78 eV, as in HSE06. That is also its band gap.", "The transition across r²SCAN's least direct gap, at Γ, is weak: its Kane energy 2|p|²/m is 0.08 eV, as a mean over polarisations (0.12 across c and 0.00 along c). That is summed over the 2 transitions within about 0.03 eV of the lowest. The first transition at that point whose mean Kane energy is 1 eV or more lies 0.76 eV higher.", "Direct absorption that is under 1 per μm, but can still matter in a thick piece, begins at the least direct gap of 2.78 eV.", "Some polarisation reaches 1 per μm at 3.41 eV, and at 3.59 eV all of them do, a spread of 0.18 eV. By axis, it is first reached at 3.41 eV across c and 3.59 eV along c.", "Up to 10 eV, the mean ε₂, smoothed by 0.1 eV, has peaks of 9.1 at 4.1 eV and 8.7 at 7.1 eV.", "Sunlight (AM1.5G) offers 3.2 mA/cm² above the band gap of 2.78 eV, of which a film 500 nm thick on a mirror, with no reflection at its front, absorbs 1.1. With only the radiative loss of a perfect absorber with that gap, a film's efficiency would be 2.6%.", "Spin–orbit coupling, which is left out, narrows the least direct gap by an estimated 0.06 eV, and may move the onsets by as much. The Abbe number would be lower, with the edge so near to blue light."]}, "run_times": {"this_property": ["Our DFT code, HSE06 single point with band energies (15 atoms, 3×3×3 k-mesh, bands at 3 k-points): 1.9 min on 16 vCPUs (Intel Xeon).", "Our DFT code, r²SCAN single point with independent-particle optics (15 atoms, 4×4×4 k-mesh, 155 bands, k·p interpolation between the k-points): 92 s on 4 vCPUs (Intel Xeon).", "Our DFT code, r²SCAN single point with independent-particle optics (15 atoms, 4×4×4 k-mesh, 1 k-point for the optics, 47 empty bands): 38 s on 4 vCPUs (Intel Xeon).", "Together these used 39 vCPU-minutes."]}}